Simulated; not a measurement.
{"reaction": "Hf(NMe2)3(dmp) → Hf(NMe2)3 + dmp", "what": "Loss of dmp from tris(dimethylamido)(3-dimethylaminopropyl)hafnium as a radical, in the gas", "ligands": {"NMe2": "dimethylamido", "dmp": "3-dimethylaminopropyl"}, "about": "Each species is calculated as one uncharged molecule in vacuum, in its lowest form found, whatever its form in a real solid, liquid or vapour. Molecules are chosen to fill series, and some have never been made.", "series": ["Loss of dmp from M(NMe2)3(dmp) as a radical, in the gas", "Loss of X from Hf(NMe2)3X as a radical, in the gas"], "method": {"program": "The DFT code, in Gaussian basis sets, with all electrons and scalar relativity (X2C).", "structures": "Shapes, conformers and spins were searched with the learned potential OrbMol-v2. The lowest few of each spin were then relaxed in PBE0-D3(BJ), which also gave the harmonic vibrations. That used x2c-TZVPPall on C and H, and the energies' basis on other atoms.", "energies": "Single points on those structures, each with a search for lower electronic states, in x2c-TZVPPall (quadruple zeta from K on) with added diffuse functions, and with no counterpoise correction. Open shells are unrestricted, and so is a singlet where that lowers it. Each species has the spin that is lowest in ωB97M-V, which is the main method. ωB97M(2) is a double hybrid. Its second-order term can fail badly for a partly filled d shell, above all in the first row.", "CCSD(T)": "On restricted Hartree–Fock orbitals, in x2c-TZVPPall, plus MP2's change on going to x2c-QZVPPall with added diffuse functions. Hf to Hg instead have cc-pwCVTZ-PP and cc-pwCVQZ-PP, with core potentials. The valence is correlated, with any shells just under it, and the rest is frozen. It isn't extrapolated to a complete basis.", "thermal_terms": "An ideal gas at 1 bar, of rigid rotors with PBE0-D3(BJ)'s unscaled harmonic vibrations. The entropy of modes under about 100 cm⁻¹ is damped by Grimme's formula. Only one conformer counts, so entropies and free energies of floppy molecules are rough. All the methods share these terms, and the spin–orbit shift.", "charges_and_bond_orders": "Intrinsic charges and spin populations come from the DFT code's own form of intrinsic atomic orbitals, and bond orders are Wiberg–Mayer indices in similar orbitals.", "spin_orbit_coupling": "Its shift is that of self-consistent two-component PBE0, in a triple-zeta basis with spin–orbit core potentials on heavy atoms. A light degenerate radical has its first-order lowering instead, and a free F, Cl or Br atom has its hydride's shift plus that lowering (an atom's from the DFT code's built-in PBE atom)."}, "check_against_measurements": "This reaction counts as unchecked, as the check had too few cases like it. On 30 measured transition metals' bond enthalpies (nearly all to F, Cl or methyl, and none of them to Zr or Hf), ωB97M-V is off by a mean of 18 kJ/mol (4.8%), and passes the marks that were set beforehand.", "check_of_the_search": "Of 139 random reactions that were searched again, with 2.5 times the effort and other random starts, 0 of 263 species and 2 of 32 saddles came out over 4 kJ/mol lower. The largest fall in a barrier was 41 kJ/mol (13%). The reaction enthalpies moved by a mean of 0.1 kJ/mol (0.04%). That leaves out 1 whose repeat hadn't ended.", "products_less_reactants": {"enthalpy_at_298_K_kJ_per_mol": {"ωB97M-V": 372.1, "PBE0-D3(BJ)": 345.7, "r²SCAN-D4": 330.4, "ωB97M(2)": 373.4, "CCSD(T)": 367.2}, "agreement": "The 5 values agree on its sign. They span 43 kJ/mol, or 12% of ωB97M-V's.", "its_parts_kJ_per_mol": {"ωB97M-V electronic energy": 381.3, "spin–orbit shift": 0.2, "PBE0-D3(BJ) zero-point energy": -12.9, "heating to 298 K": 3.5}, "PBE0-D3(BJ)_entropy_at_298_K_J_per_mol_K": 233, "ωB97M-V_Gibbs_energy_at_1_bar_kJ_per_mol": {"298 K": 303, "500 K": 255, "700 K": 208}, "D3(BJ)_dispersion's_part_of_PBE0's_value_kJ_per_mol": 42.1}, "the_broken_bond_in_PBE0-D3(BJ)": {"ligand": "dmp", "binds": "by 2 of its 2 possible donor atoms", "distances_Å": {"Hf–C": 2.265, "Hf–N": 2.565}, "sum_of_those_bonds'_orders": 1.0, "ligand's_intrinsic_charge_e": -0.29, "ligand's_Bader_charge_e": -0.57, "electronic_energy_to_part_the_unrelaxed_fragments_kJ_per_mol": 444, "their_relaxation_afterwards_kJ_per_mol": {"the rest": -38, "the ligand": -51}}, "ceilings_on_the_rate": {"method": "A rough ceiling, as no path was searched: the equilibrium constant, times the rate at which the two products would rejoin if every collision of hard spheres 5 Å across did so, and at most kT/h. A barrier to rejoining, a change of spin or the need to line up makes the real rate lower, perhaps by powers of ten. It's the forward rate alone, in the high-pressure limit, so a small molecule at a reactor's pressure can be far slower, and a surface far faster. The rates aren't checked against measurements, and an error of 10 kJ/mol changes one 8-fold at 300 °C. The methods share their entropies, whose error can be tenfold too, and isn't in the spread.", "200 °C": {"log10_of_the_rate_per_s": {"ωB97M-V": -19.2, "PBE0-D3(BJ)": -16.3, "r²SCAN-D4": -14.6, "ωB97M(2)": -19.3, "CCSD(T)": -18.6}, "spread_across_methods_in_powers_of_ten": 4.7, "in_ωB97M-V": {"set_by": "the products' parting", "ΔH_kJ_per_mol": 371, "log10_of_the_prefactor_of_exp(−ΔH/RT)_per_s": 21.8}}, "300 °C": {"log10_of_the_rate_per_s": {"ωB97M-V": -12.0, "PBE0-D3(BJ)": -9.6, "r²SCAN-D4": -8.2, "ωB97M(2)": -12.2, "CCSD(T)": -11.6}, "spread_across_methods_in_powers_of_ten": 3.9, "in_ωB97M-V": {"set_by": "the products' parting", "ΔH_kJ_per_mol": 370, "log10_of_the_prefactor_of_exp(−ΔH/RT)_per_s": 21.7}}, "400 °C": {"log10_of_the_rate_per_s": {"ωB97M-V": -7.0, "PBE0-D3(BJ)": -5.0, "r²SCAN-D4": -3.8, "ωB97M(2)": -7.1, "CCSD(T)": -6.7}, "spread_across_methods_in_powers_of_ten": 3.3, "in_ωB97M-V": {"set_by": "the products' parting", "ΔH_kJ_per_mol": 369, "log10_of_the_prefactor_of_exp(−ΔH/RT)_per_s": 21.6}}}, "species": [{"species": "Hf(NMe2)3(dmp)", "name": "tris(dimethylamido)(3-dimethylaminopropyl)hafnium", "formula": "C11H30HfN4", "spin": "singlet", "starts_relaxed": {"by the learned potential": 32, "by DFT, until clearly higher": 1}, "in_PBE0-D3(BJ)": {"bonds_to_the_centre": [{"ligand": "NMe2", "count": 2, "distances_Å": {"Hf–N": 2.053}, "bond_order": 0.92, "relaxed_force_constant_N_per_m": 280, "ligand's_intrinsic_charge_e": -0.35}, {"ligand": "NMe2", "count": 1, "distances_Å": {"Hf–N": 2.041}, "bond_order": 0.96, "relaxed_force_constant_N_per_m": 279, "ligand's_intrinsic_charge_e": -0.34}, {"ligand": "dmp", "count": 1, "binds": "by 2 of its 2 possible donor atoms", "distances_Å": {"Hf–C": 2.265, "Hf–N": 2.565}, "sum_of_those_bonds'_orders": 1.0, "ligand's_intrinsic_charge_e": -0.29}], "angles_degrees": {"C–Hf–N": [73, 94, 115, 121], "N–Hf–N": [88, 98, 99, 119, 167]}, "centre's_charge_e": {"intrinsic": 1.34, "Bader": 2.42}, "dipole_moment_D": 3.17, "highest_filled_level_eV": -5.21, "orbital_gap_eV": 4.87, "zero_point_energy_kJ_per_mol": 1079.0, "entropy_at_298_K_J_per_mol_K": 670, "strongest_harmonic_infrared_bands_[cm⁻¹,km/mol]": [[985, 309], [2948, 514], [2955, 322], [2974, 260], [2996, 174]], "atoms_Å": "Hf 0.000 0.000 0.000; C 1.303 -2.048 -2.020; N 1.361 -1.324 -0.780; C 2.642 -1.491 -0.144; H 1.501 -3.122 -1.871; H 2.049 -1.690 -2.748; H 0.318 -1.956 -2.478; H 3.466 -1.089 -0.754; H 2.869 -2.552 0.043; H 2.671 -0.979 0.822; C -0.262 -1.980 2.245; N 0.091 -0.615 1.953; C 0.737 0.019 3.066; H 0.609 -2.567 2.576; H -1.026 -2.054 3.034; H -0.659 -2.480 1.356; H 1.067 1.029 2.810; H 0.078 0.102 3.946; H 1.629 -0.538 3.395; C -2.695 -1.419 -0.875; N -1.613 -0.514 -1.140; C -1.655 0.020 -2.474; H -2.629 -1.819 0.140; H -3.677 -0.928 -0.969; H -2.700 -2.273 -1.569; H -2.559 0.622 -2.661; H -0.791 0.671 -2.663; H -1.631 -0.772 -3.238; C 1.247 1.824 -0.497; C 0.627 3.189 -0.220; C -0.315 3.120 0.967; N -1.313 2.054 0.797; C -2.270 2.426 -0.241; C -2.045 1.836 2.039; H 2.093 1.663 0.196; H 1.701 1.790 -1.492; H 1.369 3.970 -0.014; H 0.079 3.540 -1.099; H -0.821 4.081 1.148; H 0.257 2.885 1.869; H -2.770 3.371 0.013; H -1.771 2.544 -1.201; H -3.016 1.640 -0.344; H -2.738 1.003 1.913; H -2.618 2.730 2.323; H -1.355 1.586 2.841"}}, {"species": "Hf(NMe2)3", "name": "tris(dimethylamido)hafnium", "formula": "C6H18HfN3", "spin": "doublet", "⟨S²⟩_in_ωB97M-V": 0.752, "starts_relaxed": {"by the learned potential": 32, "by DFT, until clearly higher": 1}, "in_PBE0-D3(BJ)": {"bonds_to_the_centre": [{"ligand": "NMe2", "count": 3, "distances_Å": {"Hf–N": 2.024}, "bond_order": 1.01, "relaxed_force_constant_N_per_m": 302, "ligand's_intrinsic_charge_e": -0.33}], "angles_degrees": {"N–Hf–N": [120]}, "centre's_charge_e": {"intrinsic": 0.98, "Bader": 1.86}, "centre's_intrinsic_spin_population": 1.04, "dipole_moment_D": 0.32, "highest_filled_level_eV": -4.0, "orbital_gap_eV": 3.04, "zero_point_energy_kJ_per_mol": 639.5, "entropy_at_298_K_J_per_mol_K": 534, "strongest_harmonic_infrared_bands_[cm⁻¹,km/mol]": [[984, 354], [1293, 151], [2971, 678], [3010, 225], [3069, 131]], "atoms_Å": "Hf 0.000 0.000 0.000; C 2.575 1.302 -0.858; N 1.780 0.101 -0.957; C 2.414 -0.897 -1.779; H 2.723 1.781 -1.837; H 3.569 1.097 -0.437; H 2.100 2.036 -0.198; H 3.382 -1.215 -1.366; H 2.600 -0.523 -2.796; H 1.783 -1.784 -1.875; C -2.120 1.656 1.350; N -0.992 1.705 0.450; C -0.739 3.041 -0.024; H -1.969 2.306 2.224; H -3.052 1.972 0.860; H -2.275 0.643 1.735; H 0.094 3.054 -0.732; H -1.612 3.456 -0.546; H -0.493 3.728 0.798; C -0.179 -3.003 0.102; N -0.945 -1.782 0.170; C -2.350 -2.036 0.350; H 0.892 -2.793 0.006; H -0.301 -3.609 1.011; H -0.474 -3.627 -0.754; H -2.553 -2.567 1.292; H -2.920 -1.104 0.363; H -2.756 -2.652 -0.465"}}, {"species": "dmp", "name": "3-dimethylaminopropyl radical", "formula": "C5H12N", "smiles": "[CH2]CCN(C)C", "spin": "doublet", "⟨S²⟩_in_ωB97M-V": 0.753}], "run_times": ["search over shapes, conformers and spins, with the learned potential OrbMol-v2, 3 runs (18 to 46 atoms): 28 to 651 s each on 4 vCPUs (AMD EPYC).", "PBE0-D3(BJ) relaxations and vibrations, in the DFT code, 2 runs (28 to 46 atoms): 367 to 1,403 s each on 16 vCPUs (AMD EPYC).", "single points in four functionals, with PBE0's charges and bond orders, in the DFT code, 2 runs (28 to 46 atoms): 234 to 634 s each on 16 vCPUs (AMD EPYC).", "PBE0-D3(BJ) relaxations and vibrations, in the DFT code (18 atoms): 72 s on 8 vCPUs (AMD EPYC).", "single points in four functionals, with PBE0's charges and bond orders, in the DFT code (18 atoms): 45 s on 8 vCPUs (AMD EPYC).", "PBE0 single points without and with spin–orbit coupling, in the DFT code (46 atoms): 59 s on 16 vCPUs (AMD EPYC).", "CCSD(T) in a triple-zeta basis, and MP2 in a quadruple-zeta one, in the DFT code (46 atoms): 257 s on one H200.", "PBE0 single points without and with spin–orbit coupling, in the DFT code (28 atoms): 122 s on 8 vCPUs (AMD EPYC).", "CCSD(T) in a triple-zeta basis, and MP2 in a quadruple-zeta one, in the DFT code (28 atoms): 174 s on one H100.", "PBE0 single points without and with spin–orbit coupling, in the DFT code (18 atoms): 68 s on 4 vCPUs (AMD EPYC).", "CCSD(T) in a triple-zeta basis, and MP2 in a quadruple-zeta one, in the DFT code (18 atoms): 506 s on 16 vCPUs (AMD EPYC).", "PBE0-D3(BJ) single points of the two unrelaxed fragments, in the DFT code (28 atoms): 38 s on 16 vCPUs (AMD EPYC)."]}